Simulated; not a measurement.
{"film": "amorphous InGaZnO₄ of low density (5.53 g/cm³)", "defect": "an oxygen vacancy", "series": "Oxygen vacancies in amorphous InGaZnO₄ of low density (5.53 g/cm³), from site to site", "method": "Plane-wave PAW DFT in our DFT code, at the one k-point (¼, ¼, ¼) and at the film's own fixed lattice. r²SCAN found the structures, with the middle of a smooth cutoff at 330 eV in the searches and then at 540 eV. HSE06, DD-PBE0 and HISS are single points at those structures, at 510 eV. DD-PBE0 has 1/ε∞ = 0.292 of exact exchange, by the film's calculated ε∞, and HISS is a double range-separated hybrid. An even number of electrons was relaxed without spin, and then tested for a lower magnetic state in r²SCAN, but in the hybrids only at saddles with a narrow gap. \"HSE06, relaxed\" is no single point, but has each structure converged again in HSE06. At each charge DFT relaxed starting structures about the site, and for a full shell that stayed there a learned potential proposed more. The lowest form at the site was taken, which needn't be the lowest in the cell. Where hops were searched, it then settled, step by step, into any lower minimum that it reaches with its electrons kept, either over less than 0.2 eV or, if that minimum is no hop away, by a way no higher than its lowest hop. Values are for the settled form unless they say otherwise. A vacancy lies at that O site of the perfect film which is left over when all O are matched to those by the least movement, so it can move while trapped electrons stay on some of the same metals. An ionised one often settles at another site, and its main level then includes that move. Annealing, which wasn't done, would let an ionised one find lower sites and the glass close up further about it, and so raise its levels. A formation energy has the Fermi level at the conduction edge, counts O from ½O₂ and H from ½H₂ at rest, and has Kumagai and Oba's correction for a charge's images. A level (q/q′) is the Fermi level at which those charges tie. Levels are counted from the same method's conduction edge in the perfect cell, with its atoms at rest, so a negative one is in the gap and a positive one in the band. That edge is at Γ, from a 2×2×2 mesh. Electrons that spread over more than a quarter of the atoms are the band's, and give no value. Atoms' shares and charges, lengths and harmonic wavenumbers are r²SCAN's. A free energy adds the ideal gas and three modes for each atom that comes or goes, and no other change in the film's vibrations or edges. To see whether the glass itself had relaxed, each full shell's form was undone, with any missing O put back in the best of up to 25 holes. A form one hop away wasn't, and may include such a gain. It's the end of one of the lowest few hops, and others may end lower. In, Ga and Zn count as bonded to O within 2.65, 2.35 and 2.5 Å, and to H within 2.45, 2.2 and 2.25. A bond to O is broken or made if it passes that by 0.15 Å on both sides. Coordinates are in Å from the O, the vacant site, the H or the middle of two H.", "film's_making": "The film is modelled by 8 cubic, periodic and stoichiometric cells of 168 atoms, with no surface and no hydrogen of their own. A learned potential cooled each from a melt, at 10 K/ps from 1,900 to 700 K, in a swollen box that it then released, which left it less dense, with wider voids. r²SCAN relaxed the cells to zero pressure, though a cube keeps a shear stress of about 1 GPa, and aged them: it put a vacancy (neutral, and +2) or a proton at each O, or a hydride beside each metal atom, relaxed, undid that and relaxed again, and kept any form that was over 0.04 eV lower with no O–O or metal–metal bond. A wider search can still find lower ones. A sputtered or ALD film isn't made so, and its structure may differ.", "known_errors": "At 34 sites r²SCAN's search was repeated with twice the effort and another seed. Of their 60 forms, 49 kept their energy within 0.05 eV. Seven came out lower, by up to 0.4 eV (about 30% of r²SCAN's gap), and four higher, by up to 0.75. Forms in five compositions were relaxed again in cells eight times as large, in r²SCAN at the lower cutoff and with no new search. Some bare vacancies then gave their electrons to the band, and fell by 0.4 to 1.5 eV (30% of r²SCAN's gap or more), so the small cell can hold forms that a film wouldn't. They were all three neutral ones whose filled level lay within 0.3 eV of the conduction edge, three of 13 from there to 0.7, and seven of nine at +1 within 0.6, but none of 13 deeper forms. With electrons kept at the defect, 39 levels moved by 0.05 eV (root mean square; 4% of that gap), and 81 formation energies by 0.06, but 20 others, in which more than five atoms move over 0.5 Å, by 0.18 (15%). At the same structures, 16 r²SCAN levels differed in VASP by 0.04 eV, and 40 formation energies by 0.07 (root mean squares; 3 and 5% of the gap). From each method's conduction edge, 29 levels lay on average 0.57 eV higher in r²SCAN than in the RPA with G₀W₀'s edge, and 0.40 higher in HSE06 (19 and 14% of G₀W₀'s gap). DD-PBE0's and HISS's differed from the RPA's by 2 and 5% of it (root mean squares), though their gaps are 17% wider. Where the ionised vacancy barely stays at its site, how far it settles depends on the search. ", "lab_check": "We found no measured thermodynamic level or formation energy of this defect in an amorphous film, so those and their trends with composition are unchecked. In crystalline ZnO, each method makes the vacancy deep, with no stable +1 charge, as is observed. Its filled level's depth there was 32% (1.0 eV) less than its absorption peak's energy in HSE06, which misses our bar of 0.8 eV, and 9 to 11% less in DD-PBE0 and HISS. With no bar set, 53 neutral vacancies' filled levels in amorphous InGaZnO₄ were compared with the mean optical depths of states in two sorts of transistor, which were put down to vacancies only by comparison with DFT. On average HSE06's were 17 and 31% too shallow, DD-PBE0's 36 and 13% too deep, and HISS's within 15%. HSE06's gap of amorphous InGaZnO₄ is 21% under measured ones, and DD-PBE0's and HISS's are 8 to 9% over.", "cell": {"atoms": "In24 Ga24 Zn24 O96", "side_Å": 12.94, "film's_density_g/cm³": 5.53}, "site": "cell 2, site 116 (In2GaZn), an O that was chosen at random, apart from its cell's others", "that_O_in_the_perfect_film": {"its_metals_(and_how_many_O_each_has)": "Zn at 1.82 Å (3 O), Ga at 1.90 Å (4 O), In at 2.21 Å (6 O), In at 2.49 Å (6 O)", "Bader_charge_e": -1.29, "electron's_potential_energy_over_the_mean_at_O_eV": -0.52, "atoms_within_3.5_Å_xyz": "O 0.00 0.00 0.00; Zn -1.14 -1.30 -0.58; Ga 0.20 0.39 1.85; In 0.90 1.86 -0.78; In 2.08 -1.35 0.20; O 0.69 2.14 1.51; O 1.63 -0.73 2.13; O 2.72 0.64 -0.50; O -1.63 -2.36 1.12; O 2.09 -1.50 -1.89; O -1.13 0.12 3.07; O 0.24 1.56 -2.89; O 0.99 -3.21 0.34"}, "cell's_gap_eV": {"r²SCAN": 1.25, "HSE06": 2.41, "DD-PBE0": 3.51, "HISS": 3.3, "HSE06, relaxed": 2.49}, "calculated_static_permittivity_in_the_correction": 11.0, "charges": [{"charge": "+2", "starting_structures": "27, of which 7 went to another place or bonding", "film's_change": {"furthest_move": "Zn by 2.56 Å", "move_over_0.5_Å": "2 Zn and 1 O", "bonds_broken": "1 Ga–O and 2 Zn–O", "bonds_made": "4 Zn–O"}, "atoms_within_3.5_Å_xyz": "Ga 0.25 0.38 2.18; In 0.95 1.97 -0.76; O 0.59 1.98 1.42; In 2.15 -1.51 0.20; O 2.58 0.58 -0.45; O 1.51 -0.86 2.07; O -1.62 -2.37 1.15; O 2.07 -1.57 -1.88; O 0.21 1.57 -2.79; O -1.17 0.08 3.19; O 1.02 -3.27 0.43", "formation_energy_eV": {"r²SCAN": 3.97, "HSE06": 4.22, "DD-PBE0": 5.2, "HISS": 5.26, "HSE06, relaxed": 4.28}, "of_which_the_images'_correction_in_r²SCAN_eV": 0.39, "a_lower_form_one_hop_away": {"hop": "the vacancy moves", "barrier_in_r²SCAN_eV": 1.53, "formation_energy_eV": {"r²SCAN": 3.41, "HSE06": 3.61, "DD-PBE0": 4.57, "HISS": 4.61, "HSE06, relaxed": 3.64}, "notes": ["This site's list of hops leaves it out, as its search keeps only one for each place and each highest saddle.", "As an exception, this one was undone too, in r²SCAN at the lower cutoff, which showed no gain of the film's own of over 0.05 eV."]}}, {"charge": "+1", "starting_structures": "3, of which 1 gave electrons to the conduction band", "trapped_electrons": "weren't traced to particular atoms", "film's_change": {"furthest_move": "Zn by 0.70 Å", "move_over_0.5_Å": "1 Zn", "bonds_broken": "1 Zn–O", "bonds_made": "1 Zn–O"}, "trapped_electrons'_Kohn–Sham_level_eV": {"DD-PBE0": -3.18, "HISS": -2.83, "HSE06, relaxed": -2.08}, "formation_energy_eV": {"r²SCAN": 5.01, "HSE06": 5.11, "DD-PBE0": 5.65, "HISS": 5.9, "HSE06, relaxed": 5.13}, "of_which_the_images'_correction_in_r²SCAN_eV": 0.12}, {"charge": "0", "starting_structures": "33", "trapped_electrons": {"in_a_bond_whose_level_is_mixed_with_r²SCAN's_highest_valence_state,_or_lies_under_it": "Ga with 3 O (and gains 0.53 e), Zn with 2 O (and gains 0.62 e)", "closest_of_those_metals": "Ga–Zn at 2.50 Å, against 3.25 in the perfect film"}, "film's_change": {"furthest_move": "Zn by 0.67 Å", "move_over_0.5_Å": "1 Zn", "bonds_broken": "1 Zn–O", "bonds_made": "1 Zn–O"}, "atoms_within_3.5_Å_xyz": "Zn -1.01 -1.11 -0.27; Ga -0.03 0.23 1.60; In 0.91 1.93 -0.78; O 0.56 2.01 1.41; In 2.15 -1.46 0.23; O 1.49 -0.76 2.05; O 2.63 0.60 -0.48; O -1.64 -2.43 1.23; O 2.08 -1.57 -1.86; O 0.23 1.57 -2.85; O -1.17 0.11 3.07; O -1.96 -2.23 -1.46; O 1.00 -3.26 0.42", "trapped_electrons'_Kohn–Sham_level_eV": {"HSE06": -1.94, "DD-PBE0": -2.92, "HISS": -2.54, "HSE06, relaxed": -1.95}, "formation_energy_eV": {"r²SCAN": 3.98, "HSE06": 3.82, "DD-PBE0": 3.9, "HISS": 4.24, "HSE06, relaxed": 3.82}, "a_lower_form_one_hop_away": {"hop": "the vacancy moves", "barrier_in_r²SCAN_eV": 1.83, "formation_energy_eV": {"r²SCAN": 3.88, "HSE06": 3.75, "DD-PBE0": 3.87, "HISS": 4.34, "HSE06, relaxed": 3.74}}}], "level_(+2/0)_from_the_conduction_edge_eV": {"r²SCAN": 0.01, "HSE06": -0.2, "DD-PBE0": -0.65, "HISS": -0.51, "HSE06, relaxed": -0.23}, "that_level_with_the_lower_forms_one_hop_away_eV": {"r²SCAN": 0.23, "HSE06": 0.07, "DD-PBE0": -0.35, "HISS": -0.13, "HSE06, relaxed": 0.05}, "stable_charge_at_the_conduction_edge,_before_any_hop": {"r²SCAN": "+2", "HSE06": "0", "DD-PBE0": "0", "HISS": "0", "HSE06, relaxed": "0"}, "those_methods_agree_on_it": false, "levels_with_every_charge_at_the_chosen_site_eV": {"(+2/+1)": {"r²SCAN": 1.04, "HSE06": 0.89, "DD-PBE0": 0.46, "HISS": 0.64, "HSE06, relaxed": 0.86}, "(+1/0)": {"r²SCAN": -1.03, "HSE06": -1.3, "DD-PBE0": -1.75, "HISS": -1.66, "HSE06, relaxed": -1.32}}, "correlation_energy_U_there,_the_second_electron's_level_less_the_first's_eV": {"r²SCAN": -2.06, "HSE06": -2.19, "DD-PBE0": -2.21, "HISS": -2.3, "HSE06, relaxed": -2.17}, "notes": ["At charge +2, the film doesn't go back once the defect is undone, but in r²SCAN stays 0.26 eV over where it began.", "In HSE06 and relaxed HSE06, the other charge is the stable one after that hop."], "note_on_the_runs": "A run of rough relaxations has up to four, with the time of all and the steps of the longest.", "run_times": ["rough r²SCAN relaxations of a search, in our DFT code, 34 runs (167 to 168 atoms): 52 to 846 s each on 8 vCPUs (AMD EPYC, Intel Xeon).", "relaxations with a learned potential, and not DFT, 2 runs (167 atoms): 7 to 8 s each on one shared H100.", "r²SCAN relaxation and single point, in our DFT code, 7 runs (167 to 168 atoms): 180 to 727 s each on 8 vCPUs (AMD EPYC).", "single points in HSE06, DD-PBE0, HISS, with the search for lower states, in our DFT code, 3 runs (167 to 168 atoms): 53 to 132 s each on one H200.", "HSE06 relaxation and single point, in our DFT code, 4 runs (167 to 168 atoms): 19 to 51 s each on one H200.", "rough r²SCAN relaxations of a search, in our DFT code, 3 runs (167 to 168 atoms): 125 to 347 s each on 4 vCPUs (AMD EPYC).", "single points in HSE06, DD-PBE0, HISS, with the search for lower states, in our DFT code, 2 runs (167 atoms): 43 to 45 s each on one H100.", "the molecule O₂ in each method, in our DFT code (2 atoms): 229 s on 8 vCPUs (AMD EPYC).", "r²SCAN force constants by finite differences, in our DFT code (168 atoms): 291 s on 8 vCPUs (AMD EPYC).", "r²SCAN saddle search and single point, in our DFT code (167 atoms): 347 s on 8 vCPUs (AMD EPYC).", "HSE06 relaxation and single point, in our DFT code (167 atoms): 38 s on one H100.", "single points in r²SCAN, HSE06, DD-PBE0, HISS, with the search for lower states, in our DFT code (168 atoms): 119 s on one H200.", "single points in HSE06, with the search for lower states, in our DFT code (168 atoms): 36 s on one H200."]}